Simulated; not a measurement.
{"formula": "In5Br3Cl2", "space_group": "C2/m", "property": "effective masses", "method": {"name": "r²SCAN+rVV10 without spin–orbit coupling or phonons, as the bare bands' conductivity masses, averaged over each edge's carriers at 300 K", "program": "The DFT code and BoltzTraP2 26.3.1", "known_error": "In our tests against HSE06 with spin–orbit coupling, r²SCAN's mean masses were 8% off for the electrons of 12 semiconductors and 13% off for the holes of nine, which were mostly too light."}, "notes": ["A carrier's mass is the harmonic mean over directions.", "The distance to the next band is the least at one k-point, among the states within 0.1 eV of the edge.", "Spin–orbit coupling on its heavy atoms can change the masses markedly.", "Coordinates of k are in the reciprocal axes of the conventional cell.", "The remaining notes are on the crystal's structure and ground state.", "The gap of a halide in r²SCAN+rVV10 is typically 25 to 35% too narrow, by our tests."], "caution": "The crystal's structure or ground state is in some doubt; see the notes after the results.", "values": {"electron_mass_mₑ": 0.19, "electron_masses_by_direction_mₑ": {"at 5° from [10−1]": 0.18, "across that direction": 0.2}, "electron_density_of_states_mass_mₑ": 0.37, "effective_density_of_conduction_states_at_300_K_per_cm3": 5.6e+18, "conduction_bottom_at": "zone-boundary point k = (0, 0, 0.5)", "distance_to_the_next_conduction_band_eV": 0.7, "hole_mass_mₑ": 0.29, "hole_masses_by_direction_mₑ": {"along b": 0.26, "at 25° from the normal to the ab plane": 0.27, "at 6° from [10−1]": 0.36}, "hole_density_of_states_mass_mₑ": 0.61, "effective_density_of_valence_states_at_300_K_per_cm3": 1.2e+19, "valence_top_at": "zone-boundary point k = (0.5, 0.5, −0.5)", "distance_to_the_next_valence_band_eV": 0.48}, "structure": {"cell": {"a": 16.343, "b": 5.487, "c": 6.724, "beta": 105.99}, "sites": [["In", "2a", 0, 0, 0], ["In", "4i", 0.1997, 0, 0.8008], ["In", "4i", 0.4071, 0, 0.6264], ["Br", "2c", 0, 0, 0.5], ["Br", "4i", 0.2019, 0, 0.2979], ["Cl", "4i", 0.4026, 0, 0.0914]], "relaxed_in": "r²SCAN+rVV10", "starting_structure": "a calculated one from the Alexandria database"}, "ground_state": {"method": "r²SCAN+rVV10", "program": "dft", "energy_above_hull_meV_per_atom": 56, "magnetic_order": "none"}, "notes_on_the_results": {"notes": ["The conduction band comes within 0.02 eV of its bottom at the zone-boundary point k = (0.5, 0.5, −0.5) too.", "The remaining notes are on the crystal's structure and ground state.", "The crystal's relaxation moved far from the starting structure."]}, "run_times": {"this_property": ["r²SCAN+rVV10 single point with band energies, 6 runs (10 atoms, 36 k-points): from 9 s (bands at 134 k-points) to 17 s (bands at 320 k-points) on 16 vCPUs (Intel Xeon), summing to 86 s.", "BoltzTraP2, band interpolation and Boltzmann transport (10 atoms, 5 bands, 675 irreducible k-points): 25 s on 4 vCPUs (Intel Xeon).", "Together these used 25 vCPU-minutes."]}}